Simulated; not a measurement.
{"formula": "Rb2CuBr4", "space_group": "P4/mmm", "property": "relaxed structure and formation energy", "method": {"name": "r²SCAN+rVV10", "program": "dft"}, "notes": ["A learned potential took the relaxation's first steps, and DFT finished it. No distortion of lower symmetry was looked for, except any that an order of spins or orbitals brings, so the crystal may be unstable against one.", "The hull is built from a list of measured and predicted phases of these elements, in the same method. Most of those were relaxed by a learned potential and then loosely by DFT, which in a few left the potential's cell as it was.", "In our tests the cohesive energies of 22 transition metals missed by 0.4 eV per atom on average, and a compound carries its elements' errors in proportion.", "The formation energy is relative to bcc Rb, fcc Cu and solid Br₂.", "Its gap is called direct or indirect in the zone of the magnetic cell, which is twice as large as the crystal's primitive cell and folds its bands.", "Without a U, the gap in r²SCAN+rVV10 of a compound with moments on an open d shell can be several times too narrow.", "r²SCAN+rVV10 can choose the wrong magnetic order, or give one to a crystal that really has none."], "structure": {"cell": {"a": 7.549, "c": 4.425}, "sites": [["Rb", "2e", 0, 0.5, 0.5], ["Cu", "1a", 0, 0, 0], ["Br", "4j", 0.2275, 0.2275, 0]], "relaxed_in": "r²SCAN+rVV10", "before_relaxation": {"source": "a calculated one, made by putting other elements into a structure from the Materials Project or the Crystallography Open Database and relaxing it with the learned potential PET-OMat", "space_group": "P4/mmm", "cell": {"a": 7.733, "c": 4.622}, "sites": [["Rb", "2e", 0, 0.5, 0.5], ["Cu", "1a", 0, 0, 0], ["Br", "4j", 0.2239, 0.2239, 0]]}}, "values": {"formation_energy_eV_per_atom": -1.308, "energy_above_hull_meV_per_atom": 25, "cohesive_energy_eV_per_atom": 2.98, "band_gap_eV": 0.97, "gap_is_direct": false, "least_direct_gap_eV": 1.02, "density_g_per_cm3": 3.65, "volume_Å3_per_atom": 36.02, "magnetic_order": "antiferromagnetic", "kind_of_order_is_decided_in_this_method": true, "net_moment_μB_per_formula_unit": 0.0, "dimensions_of_bonding": 3, "is_polar": false, "nearest_neighbours_Å": {"Cu–Br": 2.43, "Rb–Br": 3.48}, "neighbours": {"Rb": "8 Br at 3.48 Å [distorted RbBr₈ cube]", "Cu": "4 Br at 2.43 Å [CuBr₄ square]", "Br": "1 Cu at 2.43 Å and 4 Rb at 3.48 Å"}, "lowest_mixture_of_other_formulas": [{"formula": "RbCuBr3", "space_group": "I4/mcm", "share_of_atoms": 0.714, "formation_energy_eV_per_atom": -1.071, "structure_is_from": "OQMD"}, {"formula": "RbBr", "space_group": "Pm-3m", "share_of_atoms": 0.286, "formation_energy_eV_per_atom": -1.985, "structure_is_from": "the Materials Project"}], "energy_above_that_mixture_meV_per_atom": 25}, "notes_on_the_results": {"notes": ["Another structure of this formula, one built by analogy in space group Cmce, lies 18 meV per atom below the crystal. That structure has a formation energy of −1.325 eV per atom and 32.4 Å³ per atom, and is listed with 14 atoms in its primitive cell. On its own mesh of k-points, that structure's gap is 0.4 eV in r²SCAN+rVV10 (a full calculation may find another magnetic order, and a gap that differs by about 1 eV).", "The RbBr in the mixture lies 3 meV per atom below its usual form, which is in space group Fm-3m (COD 9009737).", "The relaxed crystal is itself among the listed phases, one from Alexandria."], "on_the_method": {"known_error": "On compounds with a large volume per atom in our tests, it missed measured formation enthalpies by 0.06 eV per atom and volumes by 1.7% on average. Its competing phases and elements may have used any of our builds. Put on one zero, their energies agreed within 0.13 meV per atom in nine of ten, but about one magnetic run in fifty ended in another state."}}, "run_times": {"relaxation_and_ground_state": ["The learned potential PET-MAD, first guess at the structure, which DFT may not use (7 atoms): 12 s on 4 vCPUs (Intel Xeon).", "r²SCAN+rVV10 single point, 12 runs: from 6 s (7 atoms, 48 k-points, light settings) to 17 s (14 atoms, 24 k-points, spin-polarised, light settings) on 4 vCPUs, summing to 2.1 min.", "r²SCAN+rVV10 relaxation, 4 runs (spin-polarised): from 8 s (7 atoms, 160 k-points, 2 steps) to 17 s (14 atoms, 96 k-points, 4 steps) on 16 vCPUs (AMD EPYC), summing to 43 s.", "r²SCAN+rVV10 single point with band energies, 2 runs (14 atoms, 96 k-points, spin-polarised): 13 s (bands at 36 k-points) and 16 s (bands at 33 k-points) on 16 vCPUs (AMD EPYC).", "Together these used 29 vCPU-minutes."]}}